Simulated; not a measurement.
{"material": "amorphous Al₀.₉Sn₀.₁O₁.₅₅ on GaN", "family": "amorphous insulators on GaN and silicon carbide", "design": {"channel": "GaN", "host": "Al", "guest": "Sn", "share": 0.1, "nitrogen": 0}, "what": "one periodic stack of amorphous Al₀.₉Sn₀.₁O₁.₅₅ and GaN(0001), with two interfaces", "formula": "Al46Ga120Sn5H18N120O88", "method": "Quenched from the melt with the learned potential PET-MAD, and partly relaxed in r²SCAN with the channel's inner planes held. The barriers use this stack's line-up, HSE06 edges for the channel, and dielectric-dependent PBE0 edges for the vibrating glass. The channel is two mirrored halves, whose backs are capped with hydrogen and face each other across a gap.", "check_against_measurements": {"summary": "Barriers for holes were compared with 18 photoemission values from three groups, mostly of simple oxides on GaN. A change of insulator within one group's values was 0.63 eV off, against 1.03 eV for predicting no change, but among the metal oxides alone it was hardly better than predicting no change. Barriers for electrons failed the same check (1.6 eV off, no better than no change), and oxynitrides, the interface's own dipole and the other properties are unchecked.", "properties": {"barrier for holes": {"bar": "missed, with an error in a change of 0.63 eV, where 0.5 was allowed and predicting no change gives 1.03", "least_change_taken_as_resolved": "0.65 eV"}}, "failed": {"barrier for electrons": "an error in a change of 1.63 eV, against a bar of 0.50 and 1.60 for predicting no change"}}, "known_limit": "Against 12 measured cases on GaN and SiC, ten of this method's conduction edges were within about 0.8 eV, as often high as low. MgO's was about 3 eV too low, and that of an oxide of Al and Ti 1.5 eV too high. So a change in the barrier for electrons between insulators was no better than predicting none.", "caveats": ["By our own rule, a cell is partly crystallised if its cations' strongest Bragg peak is over half a perfect crystal's. Glassy ones have 0.15 to 0.4 of it, and some lie between.", "The hybrid's gaps of these glasses can miss those of real films by about 2 eV either way. Silica's is 9.9 eV against a measured 8.9 (Afanas'ev and Stesmans, 2000), and MgO's barriers on GaN are 2.3 eV for holes and 0.1 for electrons, against a measured 1.2 and 2.8 (Supardan and colleagues, 2019)."], "against_photoemission": "This very pair wasn't compared. In the check's Al₂O₃ on GaN, the insulator's conduction edge over the channel's valence edge is 0.13 eV above the median of 3 series of measurements (whose values span 0.8 eV), and the barrier for holes is within 0.1 eV of the median of 2 series of measurements (whose values span 0.8 eV). This design may miss by another amount.", "quench_ps": 13.8, "partly_crystallised": false, "strongest_bragg_peak_of_the_cations": 0.212, "barriers_ev": {"electrons": 1.187, "holes": 1.704}, "r2scan_gap_at_one_k_point_ev": 2.041, "largest_force_left_ev_angstrom": 0.047, "structure_from_learned_potential": {"lattice_angstrom": [[9.567, 5.524, 0.0], [-9.567, 5.524, 0.0], [0.0, 0.0, 45.768]], "sites_fractional": [["Ga", 0.0, 0.4939, 0.6145], ["Ga", 0.1705, 0.8276, 0.6118], ["Ga", 0.0017, 0.9915, 0.6145], ["Ga", 0.1679, 0.3301, 0.6113], ["Ga", 0.3383, 0.6688, 0.6128], ["Ga", 0.3292, 0.1573, 0.6141], ["Ga", 0.5, 0.5024, 0.6125], ["Ga", 0.6681, 0.833, 0.6123], ["Ga", 0.5068, 0.001, 0.612], ["Ga", 0.6698, 0.3322, 0.6145], ["Ga", 0.8335, 0.6648, 0.616], ["Ga", 0.8339, 0.163, 0.6107], ["N", 0.1666, 0.6587, 0.5994], ["N", 0.337, 0.9986, 0.5987], ["N", 0.1654, 0.1611, 0.5992], ["N", 0.3338, 0.5, 0.5986], ["N", 0.503, 0.8328, 0.5976], ["N", 0.4983, 0.3302, 0.6015], ["N", 0.6697, 0.6658, 0.5991], ["N", 0.8379, 0.9963, 0.5991], ["N", 0.6683, 0.1692, 0.5979], ["N", 0.8361, 0.5003, 0.6004], ["N", 0.0008, 0.8251, 0.5992], ["N", 0.0017, 0.3306, 0.5984], ["Ga", 0.1664, 0.665, 0.5566], ["Ga", 0.334, 0.0002, 0.5563], ["Ga", 0.1661, 0.1652, 0.5565], ["Ga", 0.3337, 0.5006, 0.5561], ["Ga", 0.5004, 0.8333, 0.5558], ["Ga", 0.4998, 0.3325, 0.5573], ["Ga", 0.6679, 0.6669, 0.5566], ["Ga", 0.8343, 0.9992, 0.5564], ["Ga", 0.6664, 0.1674, 0.5559], ["Ga", 0.8341, 0.5008, 0.5573], ["Ga", 0.9994, 0.8316, 0.5568], ["Ga", 0.0003, 0.3336, 0.5561], ["N", 0.0, 0.5, 0.5423], ["N", 0.1667, 0.8333, 0.5423], ["N", 0.0, 0.0, 0.5423], ["N", 0.1667, 0.3333, 0.5423], ["N", 0.3333, 0.6667, 0.5423], ["N", 0.3333, 0.1667, 0.5423], ["N", 0.5, 0.5, 0.5423], ["N", 0.6667, 0.8333, 0.5423], ["N", 0.5, 0.0, 0.5423], ["N", 0.6667, 0.3333, 0.5423], ["N", 0.8333, 0.6667, 0.5423], ["N", 0.8333, 0.1667, 0.5423], ["Ga", 0.0, 0.5, 0.4995], ["Ga", 0.1667, 0.8333, 0.4995], ["Ga", 0.0, 0.0, 0.4995], ["Ga", 0.1667, 0.3333, 0.4995], ["Ga", 0.3333, 0.6667, 0.4995], ["Ga", 0.3333, 0.1667, 0.4995], ["Ga", 0.5, 0.5, 0.4995], ["Ga", 0.6667, 0.8333, 0.4995], ["Ga", 0.5, 0.0, 0.4995], ["Ga", 0.6667, 0.3333, 0.4995], ["Ga", 0.8333, 0.6667, 0.4995], ["Ga", 0.8333, 0.1667, 0.4995], ["N", 0.1667, 0.6667, 0.4856], ["N", 0.3333, 1.0, 0.4856], ["N", 0.1667, 0.1667, 0.4856], ["N", 0.3333, 0.5, 0.4856], ["N", 0.5, 0.8333, 0.4856], ["N", 0.5, 0.3333, 0.4856], ["N", 0.6667, 0.6667, 0.4856], ["N", 0.8333, 1.0, 0.4856], ["N", 0.6667, 0.1667, 0.4856], ["N", 0.8333, 0.5, 0.4856], ["N", 0.0, 0.8333, 0.4856], ["N", 1.0, 0.3333, 0.4856], ["Ga", 0.1667, 0.6667, 0.4428], ["Ga", 0.3333, 1.0, 0.4428], ["Ga", 0.1667, 0.1667, 0.4428], ["Ga", 0.3333, 0.5, 0.4428], ["Ga", 0.5, 0.8333, 0.4428], ["Ga", 0.5, 0.3333, 0.4428], ["Ga", 0.6667, 0.6667, 0.4428], ["Ga", 0.8333, 1.0, 0.4428], ["Ga", 0.6667, 0.1667, 0.4428], ["Ga", 0.8333, 0.5, 0.4428], ["Ga", 0.0, 0.8333, 0.4428], ["Ga", 1.0, 0.3333, 0.4428], ["N", 0.0, 0.5, 0.4288], ["N", 0.1667, 0.8333, 0.4288], ["N", 0.0, 0.0, 0.4288], ["N", 0.1667, 0.3333, 0.4288], ["N", 0.3333, 0.6667, 0.4288], ["N", 0.3333, 0.1667, 0.4288], ["N", 0.5, 0.5, 0.4288], ["N", 0.6667, 0.8333, 0.4288], ["N", 0.5, 0.0, 0.4288], ["N", 0.6667, 0.3333, 0.4288], ["N", 0.8333, 0.6667, 0.4288], ["N", 0.8333, 0.1667, 0.4288], ["Ga", 0.0, 0.5, 0.3861], ["Ga", 0.1667, 0.8333, 0.3861], ["Ga", 0.0, 0.0, 0.3861], ["Ga", 0.1667, 0.3333, 0.3861], ["Ga", 0.3333, 0.6667, 0.3861], ["Ga", 0.3333, 0.1667, 0.3861], ["Ga", 0.5, 0.5, 0.3861], ["Ga", 0.6667, 0.8333, 0.3861], ["Ga", 0.5, 0.0, 0.3861], ["Ga", 0.6667, 0.3333, 0.3861], ["Ga", 0.8333, 0.6667, 0.3861], ["Ga", 0.8333, 0.1667, 0.3861], ["N", 0.1667, 0.6667, 0.3721], ["N", 0.3333, 1.0, 0.3721], ["N", 0.1667, 0.1667, 0.3721], ["N", 0.3333, 0.5, 0.3721], ["N", 0.5, 0.8333, 0.3721], ["N", 0.5, 0.3333, 0.3721], ["N", 0.6667, 0.6667, 0.3721], ["N", 0.8333, 1.0, 0.3721], ["N", 0.6667, 0.1667, 0.3721], ["N", 0.8333, 0.5, 0.3721], ["N", 0.0, 0.8333, 0.3721], ["N", 1.0, 0.3333, 0.3721], ["H", 0.3333, 1.0, 0.3498], ["H", 0.1667, 0.1667, 0.3498], ["H", 0.3333, 0.5, 0.3498], ["H", 0.5, 0.8333, 0.3498], ["H", 0.6667, 0.6667, 0.3498], ["H", 0.6667, 0.1667, 0.3498], ["H", 0.8333, 0.5, 0.3498], ["H", 0.0, 0.8333, 0.3498], ["H", 1.0, 0.3333, 0.3498], ["Ga", 0.9972, 0.4933, 0.9985], ["Ga", 0.165, 0.8295, 0.9999], ["Ga", 0.0024, 0.001, 0.0005], ["Ga", 0.1707, 0.3311, 0.0038], ["Ga", 0.3331, 0.6632, 0.0021], ["Ga", 0.3333, 0.1648, 0.9996], ["Ga", 0.5041, 0.5038, 0.0011], ["Ga", 0.6741, 0.8366, 0.0011], ["Ga", 0.4947, 0.992, 0.9999], ["Ga", 0.6664, 0.3248, 0.9975], ["Ga", 0.8364, 0.6643, 0.0014], ["Ga", 0.8326, 0.1639, 0.0001], ["N", 0.1634, 0.6609, 0.014], ["N", 0.3305, 0.9971, 0.0141], ["N", 0.17, 0.1635, 0.0153], ["N", 0.3378, 0.5014, 0.0159], ["N", 0.5021, 0.8307, 0.0138], ["N", 0.5027, 0.3332, 0.0121], ["N", 0.6709, 0.6669, 0.0149], ["N", 0.8378, 0.0025, 0.0152], ["N", 0.6626, 0.1598, 0.0139], ["N", 0.8299, 0.4929, 0.0134], ["N", 0.0013, 0.8329, 0.0139], ["N", 0.0015, 0.3314, 0.0139], ["Ga", 0.1655, 0.6655, 0.0566], ["Ga", 0.3328, 0.9996, 0.0566], ["Ga", 0.1673, 0.1656, 0.0574], ["Ga", 0.3345, 0.5007, 0.0578], ["Ga", 0.5008, 0.8337, 0.0568], ["Ga", 0.5009, 0.3332, 0.0559], ["Ga", 0.6674, 0.6669, 0.0571], ["Ga", 0.8343, 0.0009, 0.0571], ["Ga", 0.6661, 0.1659, 0.0564], ["Ga", 0.8325, 0.4983, 0.0563], ["Ga", 0.0005, 0.8337, 0.0567], ["Ga", 0.9996, 0.3333, 0.0567], ["N", 0.0, 0.5, 0.0707], ["N", 0.1667, 0.8333, 0.0707], ["N", 0.0, 0.0, 0.0707], ["N", 0.1667, 0.3333, 0.0707], ["N", 0.3333, 0.6667, 0.0707], ["N", 0.3333, 0.1667, 0.0707], ["N", 0.5, 0.5, 0.0707], ["N", 0.6667, 0.8333, 0.0707], ["N", 0.5, 0.0, 0.0707], ["N", 0.6667, 0.3333, 0.0707], ["N", 0.8333, 0.6667, 0.0707], ["N", 0.8333, 0.1667, 0.0707], ["Ga", 0.0, 0.5, 0.1135], ["Ga", 0.1667, 0.8333, 0.1135], ["Ga", 0.0, 0.0, 0.1135], ["Ga", 0.1667, 0.3333, 0.1135], ["Ga", 0.3333, 0.6667, 0.1135], ["Ga", 0.3333, 0.1667, 0.1135], ["Ga", 0.5, 0.5, 0.1135], ["Ga", 0.6667, 0.8333, 0.1135], ["Ga", 0.5, 0.0, 0.1135], ["Ga", 0.6667, 0.3333, 0.1135], ["Ga", 0.8333, 0.6667, 0.1135], ["Ga", 0.8333, 0.1667, 0.1135], ["N", 0.1667, 0.6667, 0.1275], ["N", 0.3333, 1.0, 0.1275], ["N", 0.1667, 0.1667, 0.1275], ["N", 0.3333, 0.5, 0.1275], ["N", 0.5, 0.8333, 0.1275], ["N", 0.5, 0.3333, 0.1275], ["N", 0.6667, 0.6667, 0.1275], ["N", 0.8333, 1.0, 0.1275], ["N", 0.6667, 0.1667, 0.1275], ["N", 0.8333, 0.5, 0.1275], ["N", 0.0, 0.8333, 0.1275], ["N", 1.0, 0.3333, 0.1275], ["Ga", 0.1667, 0.6667, 0.1702], ["Ga", 0.3333, 1.0, 0.1702], ["Ga", 0.1667, 0.1667, 0.1702], ["Ga", 0.3333, 0.5, 0.1702], ["Ga", 0.5, 0.8333, 0.1702], ["Ga", 0.5, 0.3333, 0.1702], ["Ga", 0.6667, 0.6667, 0.1702], ["Ga", 0.8333, 1.0, 0.1702], ["Ga", 0.6667, 0.1667, 0.1702], ["Ga", 0.8333, 0.5, 0.1702], ["Ga", 0.0, 0.8333, 0.1702], ["Ga", 1.0, 0.3333, 0.1702], ["N", 0.0, 0.5, 0.1842], ["N", 0.1667, 0.8333, 0.1842], ["N", 0.0, 0.0, 0.1842], ["N", 0.1667, 0.3333, 0.1842], ["N", 0.3333, 0.6667, 0.1842], ["N", 0.3333, 0.1667, 0.1842], ["N", 0.5, 0.5, 0.1842], ["N", 0.6667, 0.8333, 0.1842], ["N", 0.5, 0.0, 0.1842], ["N", 0.6667, 0.3333, 0.1842], ["N", 0.8333, 0.6667, 0.1842], ["N", 0.8333, 0.1667, 0.1842], ["Ga", 0.0, 0.5, 0.227], ["Ga", 0.1667, 0.8333, 0.227], ["Ga", 0.0, 0.0, 0.227], ["Ga", 0.1667, 0.3333, 0.227], ["Ga", 0.3333, 0.6667, 0.227], ["Ga", 0.3333, 0.1667, 0.227], ["Ga", 0.5, 0.5, 0.227], ["Ga", 0.6667, 0.8333, 0.227], ["Ga", 0.5, 0.0, 0.227], ["Ga", 0.6667, 0.3333, 0.227], ["Ga", 0.8333, 0.6667, 0.227], ["Ga", 0.8333, 0.1667, 0.227], ["N", 0.1667, 0.6667, 0.241], ["N", 0.3333, 1.0, 0.241], ["N", 0.1667, 0.1667, 0.241], ["N", 0.3333, 0.5, 0.241], ["N", 0.5, 0.8333, 0.241], ["N", 0.5, 0.3333, 0.241], ["N", 0.6667, 0.6667, 0.241], ["N", 0.8333, 1.0, 0.241], ["N", 0.6667, 0.1667, 0.241], ["N", 0.8333, 0.5, 0.241], ["N", 0.0, 0.8333, 0.241], ["N", 1.0, 0.3333, 0.241], ["H", 0.3333, 1.0, 0.2633], ["H", 0.1667, 0.1667, 0.2633], ["H", 0.3333, 0.5, 0.2633], ["H", 0.5, 0.8333, 0.2633], ["H", 0.6667, 0.6667, 0.2633], ["H", 0.6667, 0.1667, 0.2633], ["H", 0.8333, 0.5, 0.2633], ["H", 0.0, 0.8333, 0.2633], ["H", 1.0, 0.3333, 0.2633], ["Al", 0.6903, 0.6895, 0.9472], ["Al", 0.3113, 0.2331, 0.7292], ["O", 0.844, 0.118, 0.8496], ["Sn", 0.8557, 0.8292, 0.6842], ["O", 0.287, 0.3633, 0.75], ["O", 0.6643, 0.8386, 0.653], ["Al", 0.6954, 0.1674, 0.7334], ["Al", 0.4688, 0.1924, 0.8183], ["O", 0.5304, 0.0262, 0.7407], ["O", 0.7242, 0.8509, 0.9624], ["O", 0.1556, 0.7386, 0.8042], ["O", 0.4667, 0.6585, 0.7385], ["O", 0.6314, 0.6663, 0.6978], ["Sn", 0.8869, 0.079, 0.7768], ["Al", 0.4189, 0.2042, 0.8902], ["O", 0.953, 0.469, 0.959], ["Al", 0.033, 0.9202, 0.7391], ["Al", 0.0495, 0.4678, 0.842], ["O", 0.6508, 0.2674, 0.9573], ["O", 0.0677, 0.362, 0.8698], ["O", 0.3292, 0.8116, 0.7519], ["Al", 0.3492, 0.5102, 0.9473], ["Al", 0.9811, 0.6879, 0.7881], ["O", 0.3183, 0.9391, 0.6966], ["O", 0.1556, 0.7934, 0.96], ["O", 0.4307, 0.7379, 0.8043], ["O", 0.2571, 0.5209, 0.6972], ["O", 0.4769, 0.0948, 0.906], ["O", 0.8292, 0.1621, 0.9602], ["O", 0.3394, 0.4042, 0.8533], ["O", 0.9737, 0.2987, 0.696], ["O", 0.0878, 0.6268, 0.8593], ["O", 0.3672, 0.6978, 0.6531], ["O", 0.0527, 0.8834, 0.7017], ["Al", 0.1635, 0.7893, 0.8409], ["O", 0.3227, 0.6126, 0.8672], ["Al", 0.2664, 0.2618, 0.6732], ["O", 0.5145, 0.8445, 0.6958], ["O", 0.8023, 0.9392, 0.9106], ["O", 0.4767, 0.2945, 0.7516], ["Al", 0.6832, 0.4834, 0.8984], ["O", 0.8977, 0.4184, 0.8191], ["Al", 0.5135, 0.6934, 0.6722], ["O", 0.6948, 0.3539, 0.655], ["Al", 0.895, 0.9909, 0.8406], ["O", 0.4421, 0.9653, 0.9601], ["O", 0.0074, 0.0654, 0.7463], ["Sn", 0.1903, 0.1955, 0.9359], ["Al", 0.8268, 0.2981, 0.6721], ["O", 0.3285, 0.6513, 0.9609], ["O", 0.3131, 0.0801, 0.8022], ["O", 0.2077, 0.5421, 0.762], ["O", 0.2842, 0.1291, 0.6546], ["O", 0.29, 0.8687, 0.8682], ["Al", 0.4638, 0.9541, 0.8845], ["O", 0.2439, 0.049, 0.7403], ["O", 0.1055, 0.9122, 0.8412], ["Al", 0.6811, 0.0076, 0.6729], ["Al", 0.2718, 0.6989, 0.7829], ["Al", 0.19, 0.4067, 0.7854], ["O", 0.8305, 0.621, 0.813], ["O", 0.8206, 0.2288, 0.9044], ["Al", 0.3773, 0.573, 0.8297], ["O", 0.0204, 0.0406, 0.961], ["O", 0.6447, 0.2329, 0.8252], ["Al", 0.7402, 0.4297, 0.8257], ["Al", 0.9052, 0.3893, 0.7782], ["O", 0.1849, 0.3366, 0.652], ["Al", 0.1023, 0.9755, 0.8787], ["Al", 0.4998, 0.4218, 0.8442], ["Al", 0.9666, 0.146, 0.713], ["O", 0.8331, 0.6671, 0.9605], ["O", 0.8043, 0.6555, 0.6575], ["O", 0.1553, 0.6578, 0.9177], ["Al", 0.3002, 0.5189, 0.7326], ["O", 0.5012, 0.5275, 0.653], ["Al", 0.3485, 0.9701, 0.7343], ["O", 0.521, 0.5585, 0.9606], ["Al", 0.738, 0.7028, 0.828], ["Al", 0.6561, 0.7041, 0.7381], ["Al", 0.9371, 0.1879, 0.8851], ["Al", 0.4638, 0.419, 0.7752], ["Al", 0.662, 0.414, 0.7455], ["O", 0.5593, 0.605, 0.8346], ["O", 0.6966, 0.1638, 0.6954], ["O", 0.9972, 0.8246, 0.9027], ["O", 0.3434, 0.162, 0.958], ["Al", 0.2477, 0.4352, 0.8792], ["O", 0.5501, 0.3791, 0.8081], ["O", 0.8419, 0.7928, 0.7313], ["O", 0.5203, 0.3542, 0.9093], ["O", 0.2381, 0.3501, 0.9663], ["O", 0.3591, 0.4519, 0.7988], ["Al", 0.6943, 0.1081, 0.8344], ["O", 0.6294, 0.5533, 0.7599], ["O", 0.0141, 0.0629, 0.809], ["Al", 0.1331, 0.995, 0.8046], ["O", 0.6538, 0.8611, 0.7573], ["O", 0.4049, 0.815, 0.9094], ["Al", 0.484, 0.1319, 0.944], ["O", 0.7031, 0.6509, 0.9099], ["O", 0.7046, 0.0452, 0.7986], ["O", 0.2397, 0.1093, 0.9008], ["O", 0.0159, 0.0665, 0.8702], ["O", 0.8307, 0.9965, 0.6933], ["O", 0.5227, 0.9901, 0.6516], ["O", 0.8264, 0.4808, 0.9142], ["O", 0.679, 0.4737, 0.859], ["Al", 0.831, 0.8159, 0.8951], ["O", 0.7246, 0.452, 0.7107], ["Sn", 0.9829, 0.6504, 0.9337], ["Al", 0.3736, 0.8563, 0.6699], ["O", 0.4315, 0.2303, 0.8533], ["O", 0.5605, 0.9833, 0.8542], ["Al", 0.1153, 0.4206, 0.6751], ["O", 0.8252, 0.8152, 0.8573], ["O", 0.8078, 0.1548, 0.6497], ["O", 0.012, 0.9483, 0.6532], ["O", 0.7358, 0.3087, 0.7595], ["O", 0.7562, 0.8533, 0.8098], ["O", 0.0374, 0.862, 0.777], ["Al", 0.5001, 0.8411, 0.7355], ["Al", 0.1784, 0.9522, 0.6728], ["Al", 0.3064, 0.786, 0.9421], ["O", 0.993, 0.4525, 0.6546], ["O", 0.1883, 0.5074, 0.8175], ["Sn", 0.6263, 0.4765, 0.678], ["O", 0.0215, 0.1884, 0.9199], ["O", 0.9518, 0.5543, 0.7657], ["O", 0.0016, 0.2954, 0.7836], ["Al", 0.6097, 0.8563, 0.7949], ["O", 0.2101, 0.8355, 0.651], ["O", 0.8384, 0.1471, 0.741], ["Al", 0.247, 0.7009, 0.8845], ["Al", 0.8725, 0.0437, 0.9412], ["Al", 0.8217, 0.3125, 0.9367], ["O", 0.1545, 0.1918, 0.7035], ["O", 0.2938, 0.4181, 0.9146], ["O", 0.4188, 0.3332, 0.6959]]}, "structure_after_r2scan": {"lattice_angstrom": [[9.567, 5.524, 0.0], [-9.567, 5.524, 0.0], [0.0, 0.0, 45.768]], "sites_fractional": [["Ga", 0.9983, 0.4967, 0.614], ["Ga", 0.1686, 0.8302, 0.6117], ["Ga", 0.9999, 0.9941, 0.6142], ["Ga", 0.1662, 0.333, 0.6111], ["Ga", 0.3371, 0.6717, 0.6128], ["Ga", 0.327, 0.1596, 0.6141], ["Ga", 0.4987, 0.5054, 0.6123], ["Ga", 0.667, 0.8355, 0.6124], ["Ga", 0.505, 0.0037, 0.6117], ["Ga", 0.6679, 0.335, 0.6144], ["Ga", 0.8321, 0.6676, 0.616], ["Ga", 0.8322, 0.1657, 0.6107], ["N", 0.1658, 0.6617, 0.5993], ["N", 0.3353, 0.0012, 0.5986], ["N", 0.164, 0.1639, 0.5991], ["N", 0.3325, 0.5027, 0.5985], ["N", 0.5022, 0.8354, 0.5975], ["N", 0.4965, 0.3327, 0.6015], ["N", 0.6688, 0.6686, 0.5991], ["N", 0.8364, 0.9991, 0.5991], ["N", 0.6668, 0.1718, 0.5977], ["N", 0.8345, 0.503, 0.6003], ["N", 0.9994, 0.8276, 0.5992], ["N", 0.0001, 0.3329, 0.5983], ["Ga", 0.1664, 0.6655, 0.5566], ["Ga", 0.3339, 0.0007, 0.5563], ["Ga", 0.166, 0.1657, 0.5565], ["Ga", 0.3335, 0.501, 0.5561], ["Ga", 0.5004, 0.8336, 0.5558], ["Ga", 0.4995, 0.3327, 0.5574], ["Ga", 0.6679, 0.6674, 0.5566], ["Ga", 0.8341, 0.9996, 0.5565], ["Ga", 0.6662, 0.1677, 0.5559], ["Ga", 0.8338, 0.5012, 0.5573], ["Ga", 0.9991, 0.8318, 0.5567], ["Ga", 0.0001, 0.3337, 0.556], ["N", 0.0, 0.5, 0.5423], ["N", 0.1667, 0.8333, 0.5423], ["N", 0.0, 0.0, 0.5423], ["N", 0.1667, 0.3333, 0.5423], ["N", 0.3333, 0.6667, 0.5423], ["N", 0.3333, 0.1667, 0.5423], ["N", 0.5, 0.5, 0.5423], ["N", 0.6667, 0.8333, 0.5423], ["N", 0.5, 0.0, 0.5423], ["N", 0.6667, 0.3333, 0.5423], ["N", 0.8333, 0.6667, 0.5423], ["N", 0.8333, 0.1667, 0.5423], ["Ga", 0.0, 0.5, 0.4995], ["Ga", 0.1667, 0.8333, 0.4995], ["Ga", 0.0, 0.0, 0.4995], ["Ga", 0.1667, 0.3333, 0.4995], ["Ga", 0.3333, 0.6667, 0.4995], ["Ga", 0.3333, 0.1667, 0.4995], ["Ga", 0.5, 0.5, 0.4995], ["Ga", 0.6667, 0.8333, 0.4995], ["Ga", 0.5, 0.0, 0.4995], ["Ga", 0.6667, 0.3333, 0.4995], ["Ga", 0.8333, 0.6667, 0.4995], ["Ga", 0.8333, 0.1667, 0.4995], ["N", 0.1667, 0.6667, 0.4856], ["N", 0.3333, 1.0, 0.4856], ["N", 0.1667, 0.1667, 0.4856], ["N", 0.3333, 0.5, 0.4856], ["N", 0.5, 0.8333, 0.4856], ["N", 0.5, 0.3333, 0.4856], ["N", 0.6667, 0.6667, 0.4856], ["N", 0.8333, 1.0, 0.4856], ["N", 0.6667, 0.1667, 0.4856], ["N", 0.8333, 0.5, 0.4856], ["N", 0.0, 0.8333, 0.4856], ["N", 1.0, 0.3333, 0.4856], ["Ga", 0.1667, 0.6667, 0.4428], ["Ga", 0.3333, 1.0, 0.4428], ["Ga", 0.1667, 0.1667, 0.4428], ["Ga", 0.3333, 0.5, 0.4428], ["Ga", 0.5, 0.8333, 0.4428], ["Ga", 0.5, 0.3333, 0.4428], ["Ga", 0.6667, 0.6667, 0.4428], ["Ga", 0.8333, 1.0, 0.4428], ["Ga", 0.6667, 0.1667, 0.4428], ["Ga", 0.8333, 0.5, 0.4428], ["Ga", 0.0, 0.8333, 0.4428], ["Ga", 1.0, 0.3333, 0.4428], ["N", 0.0, 0.5, 0.4288], ["N", 0.1667, 0.8333, 0.4288], ["N", 0.0, 0.0, 0.4288], ["N", 0.1667, 0.3333, 0.4288], ["N", 0.3333, 0.6667, 0.4288], ["N", 0.3333, 0.1667, 0.4288], ["N", 0.5, 0.5, 0.4288], ["N", 0.6667, 0.8333, 0.4288], ["N", 0.5, 0.0, 0.4288], ["N", 0.6667, 0.3333, 0.4288], ["N", 0.8333, 0.6667, 0.4288], ["N", 0.8333, 0.1667, 0.4288], ["Ga", 0.0, 0.5, 0.3861], ["Ga", 0.1667, 0.8333, 0.3861], ["Ga", 0.0, 0.0, 0.3861], ["Ga", 0.1667, 0.3333, 0.3861], ["Ga", 0.3333, 0.6667, 0.3861], ["Ga", 0.3333, 0.1667, 0.3861], ["Ga", 0.5, 0.5, 0.3861], ["Ga", 0.6667, 0.8333, 0.3861], ["Ga", 0.5, 0.0, 0.3861], ["Ga", 0.6667, 0.3333, 0.3861], ["Ga", 0.8333, 0.6667, 0.3861], ["Ga", 0.8333, 0.1667, 0.3861], ["N", 0.1667, 0.6667, 0.3721], ["N", 0.3333, 1.0, 0.3721], ["N", 0.1667, 0.1667, 0.3721], ["N", 0.3333, 0.5, 0.3721], ["N", 0.5, 0.8333, 0.3721], ["N", 0.5, 0.3333, 0.3721], ["N", 0.6667, 0.6667, 0.3721], ["N", 0.8333, 1.0, 0.3721], ["N", 0.6667, 0.1667, 0.3721], ["N", 0.8333, 0.5, 0.3721], ["N", 0.0, 0.8333, 0.3721], ["N", 1.0, 0.3333, 0.3721], ["H", 0.3333, 1.0, 0.3498], ["H", 0.1667, 0.1667, 0.3498], ["H", 0.3333, 0.5, 0.3498], ["H", 0.5, 0.8333, 0.3498], ["H", 0.6667, 0.6667, 0.3498], ["H", 0.6667, 0.1667, 0.3498], ["H", 0.8333, 0.5, 0.3498], ["H", 0.0, 0.8333, 0.3498], ["H", 1.0, 0.3333, 0.3498], ["Ga", 0.9956, 0.4952, 0.9982], ["Ga", 0.1641, 0.8321, 0.9998], ["Ga", 0.0006, 0.0033, 0.0], ["Ga", 0.1698, 0.3335, 0.0036], ["Ga", 0.3319, 0.6656, 0.0017], ["Ga", 0.3315, 0.1664, 0.9993], ["Ga", 0.5027, 0.5054, 0.0009], ["Ga", 0.6727, 0.8386, 0.001], ["Ga", 0.494, 0.9945, 0.9996], ["Ga", 0.6648, 0.327, 0.9976], ["Ga", 0.8352, 0.6663, 0.0014], ["Ga", 0.8312, 0.1659, 1.0], ["N", 0.1624, 0.6629, 0.0137], ["N", 0.3299, 0.9993, 0.0141], ["N", 0.1688, 0.1656, 0.0151], ["N", 0.337, 0.5037, 0.0157], ["N", 0.5009, 0.8329, 0.0137], ["N", 0.5013, 0.335, 0.0121], ["N", 0.6697, 0.6686, 0.0148], ["N", 0.8367, 0.0045, 0.0151], ["N", 0.6617, 0.1621, 0.0138], ["N", 0.8289, 0.495, 0.0134], ["N", 0.0003, 0.8355, 0.0137], ["N", 0.0006, 0.3335, 0.0137], ["Ga", 0.1653, 0.6657, 0.0565], ["Ga", 0.3328, 1.0, 0.0566], ["Ga", 0.1671, 0.1657, 0.0572], ["Ga", 0.3344, 0.5011, 0.0577], ["Ga", 0.5005, 0.8339, 0.0567], ["Ga", 0.5007, 0.3334, 0.0559], ["Ga", 0.6673, 0.6671, 0.0571], ["Ga", 0.8342, 0.0011, 0.057], ["Ga", 0.6658, 0.166, 0.0563], ["Ga", 0.8324, 0.4986, 0.0562], ["Ga", 0.0004, 0.8342, 0.0566], ["Ga", 0.9994, 0.3336, 0.0566], ["N", 0.0, 0.5, 0.0707], ["N", 0.1667, 0.8333, 0.0707], ["N", 0.0, 0.0, 0.0707], ["N", 0.1667, 0.3333, 0.0707], ["N", 0.3333, 0.6667, 0.0707], ["N", 0.3333, 0.1667, 0.0707], ["N", 0.5, 0.5, 0.0707], ["N", 0.6667, 0.8333, 0.0707], ["N", 0.5, 0.0, 0.0707], ["N", 0.6667, 0.3333, 0.0707], ["N", 0.8333, 0.6667, 0.0707], ["N", 0.8333, 0.1667, 0.0707], ["Ga", 0.0, 0.5, 0.1135], ["Ga", 0.1667, 0.8333, 0.1135], ["Ga", 0.0, 0.0, 0.1135], ["Ga", 0.1667, 0.3333, 0.1135], ["Ga", 0.3333, 0.6667, 0.1135], ["Ga", 0.3333, 0.1667, 0.1135], ["Ga", 0.5, 0.5, 0.1135], ["Ga", 0.6667, 0.8333, 0.1135], ["Ga", 0.5, 0.0, 0.1135], ["Ga", 0.6667, 0.3333, 0.1135], ["Ga", 0.8333, 0.6667, 0.1135], ["Ga", 0.8333, 0.1667, 0.1135], ["N", 0.1667, 0.6667, 0.1275], ["N", 0.3333, 1.0, 0.1275], ["N", 0.1667, 0.1667, 0.1275], ["N", 0.3333, 0.5, 0.1275], ["N", 0.5, 0.8333, 0.1275], ["N", 0.5, 0.3333, 0.1275], ["N", 0.6667, 0.6667, 0.1275], ["N", 0.8333, 1.0, 0.1275], ["N", 0.6667, 0.1667, 0.1275], ["N", 0.8333, 0.5, 0.1275], ["N", 0.0, 0.8333, 0.1275], ["N", 1.0, 0.3333, 0.1275], ["Ga", 0.1667, 0.6667, 0.1702], ["Ga", 0.3333, 1.0, 0.1702], ["Ga", 0.1667, 0.1667, 0.1702], ["Ga", 0.3333, 0.5, 0.1702], ["Ga", 0.5, 0.8333, 0.1702], ["Ga", 0.5, 0.3333, 0.1702], ["Ga", 0.6667, 0.6667, 0.1702], ["Ga", 0.8333, 1.0, 0.1702], ["Ga", 0.6667, 0.1667, 0.1702], ["Ga", 0.8333, 0.5, 0.1702], ["Ga", 0.0, 0.8333, 0.1702], ["Ga", 1.0, 0.3333, 0.1702], ["N", 0.0, 0.5, 0.1842], ["N", 0.1667, 0.8333, 0.1842], ["N", 0.0, 0.0, 0.1842], ["N", 0.1667, 0.3333, 0.1842], ["N", 0.3333, 0.6667, 0.1842], ["N", 0.3333, 0.1667, 0.1842], ["N", 0.5, 0.5, 0.1842], ["N", 0.6667, 0.8333, 0.1842], ["N", 0.5, 0.0, 0.1842], ["N", 0.6667, 0.3333, 0.1842], ["N", 0.8333, 0.6667, 0.1842], ["N", 0.8333, 0.1667, 0.1842], ["Ga", 0.0, 0.5, 0.227], ["Ga", 0.1667, 0.8333, 0.227], ["Ga", 0.0, 0.0, 0.227], ["Ga", 0.1667, 0.3333, 0.227], ["Ga", 0.3333, 0.6667, 0.227], ["Ga", 0.3333, 0.1667, 0.227], ["Ga", 0.5, 0.5, 0.227], ["Ga", 0.6667, 0.8333, 0.227], ["Ga", 0.5, 0.0, 0.227], ["Ga", 0.6667, 0.3333, 0.227], ["Ga", 0.8333, 0.6667, 0.227], ["Ga", 0.8333, 0.1667, 0.227], ["N", 0.1667, 0.6667, 0.241], ["N", 0.3333, 1.0, 0.241], ["N", 0.1667, 0.1667, 0.241], ["N", 0.3333, 0.5, 0.241], ["N", 0.5, 0.8333, 0.241], ["N", 0.5, 0.3333, 0.241], ["N", 0.6667, 0.6667, 0.241], ["N", 0.8333, 1.0, 0.241], ["N", 0.6667, 0.1667, 0.241], ["N", 0.8333, 0.5, 0.241], ["N", 0.0, 0.8333, 0.241], ["N", 1.0, 0.3333, 0.241], ["H", 0.3333, 1.0, 0.2633], ["H", 0.1667, 0.1667, 0.2633], ["H", 0.3333, 0.5, 0.2633], ["H", 0.5, 0.8333, 0.2633], ["H", 0.6667, 0.6667, 0.2633], ["H", 0.6667, 0.1667, 0.2633], ["H", 0.8333, 0.5, 0.2633], ["H", 0.0, 0.8333, 0.2633], ["H", 1.0, 0.3333, 0.2633], ["Al", 0.687, 0.6929, 0.9474], ["Al", 0.3062, 0.243, 0.7291], ["O", 0.8371, 0.1302, 0.8492], ["Sn", 0.8488, 0.8361, 0.6842], ["O", 0.2825, 0.374, 0.7496], ["O", 0.6621, 0.8449, 0.6529], ["Al", 0.6889, 0.1778, 0.7331], ["Al", 0.4608, 0.2046, 0.8181], ["O", 0.5236, 0.0364, 0.7399], ["O", 0.7194, 0.8535, 0.9623], ["O", 0.148, 0.7498, 0.8041], ["O", 0.4604, 0.6694, 0.7376], ["O", 0.6263, 0.6733, 0.6976], ["Sn", 0.8791, 0.0905, 0.7766], ["Al", 0.4134, 0.2134, 0.8903], ["O", 0.9493, 0.4735, 0.9587], ["Al", 0.0254, 0.93, 0.739], ["Al", 0.0421, 0.4791, 0.842], ["O", 0.646, 0.2721, 0.9572], ["O", 0.0609, 0.3733, 0.8697], ["O", 0.3226, 0.822, 0.7518], ["Al", 0.3467, 0.5145, 0.9468], ["Al", 0.9725, 0.6992, 0.7883], ["O", 0.3112, 0.9441, 0.6965], ["O", 0.153, 0.7985, 0.9599], ["O", 0.4231, 0.7496, 0.8041], ["O", 0.2502, 0.5291, 0.6972], ["O", 0.4707, 0.1032, 0.906], ["O", 0.8248, 0.1668, 0.9601], ["O", 0.3286, 0.4108, 0.8524], ["O", 0.9676, 0.306, 0.6957], ["O", 0.0817, 0.6384, 0.8593], ["O", 0.3652, 0.705, 0.6529], ["O", 0.0453, 0.8897, 0.7018], ["Al", 0.1559, 0.8004, 0.8408], ["O", 0.3164, 0.6218, 0.867], ["Al", 0.2599, 0.2659, 0.6731], ["O", 0.5117, 0.8545, 0.6955], ["O", 0.7941, 0.9464, 0.9103], ["O", 0.4704, 0.3048, 0.7517], ["Al", 0.6784, 0.4918, 0.8983], ["O", 0.8906, 0.4308, 0.8191], ["Al", 0.5103, 0.7014, 0.6722], ["O", 0.6918, 0.3611, 0.6548], ["Al", 0.8867, 0.0017, 0.8404], ["O", 0.4397, 0.9691, 0.96], ["O", 0.0003, 0.0755, 0.7463], ["Sn", 0.1839, 0.201, 0.9356], ["Al", 0.8227, 0.3051, 0.6719], ["O", 0.326, 0.6557, 0.9604], ["O", 0.3048, 0.0957, 0.8018], ["O", 0.2012, 0.5534, 0.7618], ["O", 0.2767, 0.1328, 0.6544], ["O", 0.2852, 0.8789, 0.8676], ["Al", 0.4579, 0.9637, 0.884], ["O", 0.2375, 0.0587, 0.7396], ["O", 0.0993, 0.9242, 0.841], ["Al", 0.6755, 0.0156, 0.6731], ["Al", 0.2641, 0.7099, 0.7829], ["Al", 0.182, 0.4193, 0.7857], ["O", 0.8212, 0.6321, 0.8129], ["O", 0.8152, 0.2368, 0.9044], ["Al", 0.37, 0.5834, 0.8295], ["O", 0.0155, 0.0461, 0.9605], ["O", 0.6369, 0.2439, 0.8246], ["Al", 0.7321, 0.4405, 0.8256], ["Al", 0.8979, 0.4018, 0.7783], ["O", 0.1805, 0.3427, 0.6518], ["Al", 0.0943, 0.9863, 0.8783], ["Al", 0.4921, 0.4325, 0.8447], ["Al", 0.9602, 0.1544, 0.713], ["O", 0.8308, 0.672, 0.9605], ["O", 0.7994, 0.6615, 0.6573], ["O", 0.1505, 0.6641, 0.9174], ["Al", 0.2938, 0.5291, 0.7327], ["O", 0.4983, 0.5349, 0.6525], ["Al", 0.3414, 0.9793, 0.7342], ["O", 0.5176, 0.5607, 0.9606], ["Al", 0.7291, 0.714, 0.8283], ["Al", 0.6487, 0.7138, 0.7381], ["Al", 0.9321, 0.1985, 0.8847], ["Al", 0.4553, 0.4288, 0.7751], ["Al", 0.6549, 0.4243, 0.7456], ["O", 0.5509, 0.6155, 0.8354], ["O", 0.6913, 0.172, 0.6951], ["O", 0.9912, 0.835, 0.9023], ["O", 0.3384, 0.1642, 0.9578], ["Al", 0.2409, 0.4442, 0.8789], ["O", 0.5416, 0.3912, 0.8084], ["O", 0.8342, 0.8037, 0.7312], ["O", 0.5147, 0.3644, 0.9091], ["O", 0.2343, 0.3548, 0.9658], ["O", 0.3528, 0.4667, 0.7982], ["Al", 0.6872, 0.1199, 0.834], ["O", 0.6214, 0.5629, 0.7596], ["O", 0.0042, 0.0723, 0.8087], ["Al", 0.1251, 0.0073, 0.8045], ["O", 0.6461, 0.8713, 0.7574], ["O", 0.3988, 0.8245, 0.9088], ["Al", 0.4792, 0.1351, 0.9441], ["O", 0.6989, 0.6585, 0.91], ["O", 0.6975, 0.0576, 0.7982], ["O", 0.2334, 0.1178, 0.9005], ["O", 0.0095, 0.0789, 0.8698], ["O", 0.8267, 0.0058, 0.6928], ["O", 0.5176, 0.9956, 0.6513], ["O", 0.8214, 0.4886, 0.9142], ["O", 0.673, 0.4839, 0.8591], ["Al", 0.8238, 0.8236, 0.895], ["O", 0.7181, 0.4598, 0.7108], ["Sn", 0.9793, 0.6566, 0.9336], ["Al", 0.3688, 0.8627, 0.67], ["O", 0.4257, 0.2407, 0.8535], ["O", 0.5545, 0.9936, 0.8537], ["Al", 0.1103, 0.4266, 0.6751], ["O", 0.8199, 0.8263, 0.8573], ["O", 0.8019, 0.1611, 0.6494], ["O", 0.0057, 0.9506, 0.6529], ["O", 0.7299, 0.3193, 0.7591], ["O", 0.7466, 0.8645, 0.8104], ["O", 0.0302, 0.8732, 0.7769], ["Al", 0.4936, 0.8517, 0.7354], ["Al", 0.1714, 0.9556, 0.673], ["Al", 0.3031, 0.7907, 0.9419], ["O", 0.9894, 0.4575, 0.654], ["O", 0.1803, 0.5193, 0.8175], ["Sn", 0.6215, 0.4834, 0.6779], ["O", 0.0159, 0.1952, 0.9196], ["O", 0.9445, 0.5664, 0.7657], ["O", 0.994, 0.3076, 0.7831], ["Al", 0.6018, 0.8687, 0.795], ["O", 0.206, 0.8415, 0.6508], ["O", 0.8306, 0.1553, 0.7405], ["Al", 0.2412, 0.7108, 0.8841], ["Al", 0.8676, 0.0504, 0.9407], ["Al", 0.8167, 0.3184, 0.9367], ["O", 0.1481, 0.2006, 0.7034], ["O", 0.2881, 0.4253, 0.9141], ["O", 0.413, 0.3389, 0.6954]]}, "definitions": "The barrier for holes is the channel's valence edge less the insulator's, and that for electrons is the insulator's conduction edge less the channel's. By our own rule, the glass's valence edge passes over one filled level for every 20 anions, which in oxides usually puts it 0.2 to 0.7 eV under the highest, and with nitrogen can put it further. Its conduction edge passes over up to as many empty levels that are spread over fewer than ten atoms.", "run_times": ["r²SCAN and HSE06 on the channel's crystal (4 atoms): 11 s on 16 vCPUs (Intel Xeon).", "melt, quench and vibrations of the glass with PET-MAD, 6 runs (125 atoms): 1,728 to 5,541 s each on 4 vCPUs (AMD EPYC, Intel Xeon).", "r²SCAN relaxation of the glass in the DFT code, 6 runs (125 atoms): 141 to 239 s each on 16 vCPUs (AMD EPYC).", "levels of the glass in the DFT code, once with HSE06 and twice with dielectric-dependent PBE0, 6 runs (125 atoms): 172 to 336 s each on 16 vCPUs (AMD EPYC, Intel Xeon).", "melt and quench of the insulator on the channel with PET-MAD, 10 runs (307 atoms): 1,553 to 4,521 s each on 16 vCPUs (AMD EPYC).", "r²SCAN relaxation of the stack in the DFT code, 10 runs (397 atoms): 429 to 1,533 s each on 16 vCPUs (AMD EPYC, Intel Xeon)."]}